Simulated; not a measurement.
{"formula": "SrAg2ZnF8", "space_group": "P-1", "property": "altermagnetism and spin splitting", "method": {"name": "r²SCAN", "program": "dft", "known_error": "Its classing of a given order agreed with a second analysis for all 137 antiferromagnets in our tests, so it is as sure as the calculated order and structure."}, "notes": ["These values belong to the calculated collinear order, which may well not be the real one, and another order would have others.", "In the calculated order, spins are opposed in all of the Ag–Ag pairs at 3.44 Å and in none at 4.00 Å. The real crystal's pattern can be another.", "The remaining notes are on the crystal's structure and ground state.", "r²SCAN can choose the wrong magnetic order, or give one to a crystal that really has none."], "caution": "The crystal's structure or ground state is in some doubt; see the notes after the results.", "structure": {"cell": {"a": 4.373, "b": 5.242, "c": 7.431, "alpha": 84.18, "beta": 90.22, "gamma": 87.61}, "sites": [["Ag", "2i", 0.4755, 0.4891, 0.2697], ["Sr", "1a", 0, 0, 0], ["Zn", "1b", 0, 0, 0.5], ["F", "2i", 0.1198, 0.7671, 0.3007], ["F", "2i", 0.1343, 0.766, 0.7356], ["F", "2i", 0.3532, 0.2307, 0.4852], ["F", "2i", 0.4443, 0.2599, 0.9619]], "relaxed_in": "r²SCAN", "starting_structure": "a calculated one from the Alexandria database"}, "values": {"is_altermagnet": false, "largest_spin_moment_within_a_sphere_μB": 0.56}, "ground_state": {"method": "r²SCAN", "program": "dft", "energy_above_hull_meV_per_atom": 60, "magnetic_order": "antiferromagnetic"}, "notes_on_the_results": {"notes": ["It isn't an altermagnet, since a translation takes one spin's atoms to the other's, which makes the two spins' bands the same at every k-point. None of the orders that were searched is one.", "The remaining notes are on the crystal's structure and ground state.", "Without a U, the gap in r²SCAN of a compound with moments on an open d shell can be several times too narrow."]}}